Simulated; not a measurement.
{"formula": "Fe2VSn", "space_group": "Fm-3m", "property": "relaxed structure and ground state", "method": {"name": "PBE", "program": "dft", "in_general": "The crystal is relaxed with density functional theory in a plane-wave PAW code, using PBE, a GGA functional, with spin. DFT starts from a learned potential's guess (PET-MAD or PET-OMat) where that lies near the starting structure, and from the starting structure too where the guess goes far. A few collinear magnetic orders are tried wherever a moment survives, and the relaxation keeps the starting symmetry unless such an order lowers it. All this is at 0 K, for perfectly ordered crystals, without zero-point energy, spin–orbit coupling, a Hubbard U or long-range dispersion forces."}, "values": {"volume_Å3_per_atom": 13.62, "density_g_per_cm3": 8.58, "formation_energy_eV_per_atom": -0.03, "band_gap_eV": 0.0, "magnetic_order": "antiferromagnetic", "net_spin_moment_μB_per_formula_unit": 0.0, "largest_atomic_spin_moment_μB": 1.46}, "structure": {"cell": {"a": 6.017}, "sites": [["Fe", "8c", 0.25, 0.25, 0.25], ["V", "4a", 0, 0, 0], ["Sn", "4b", 0.5, 0.5, 0.5]], "relaxed_in": "PBE", "starting_structure": "a measured one from the Crystallography Open Database", "before_relaxation": {"space_group": "Fm-3m", "cell": {"a": 5.959}, "sites": [["Fe", "8c", 0.25, 0.25, 0.25], ["V", "4a", 0, 0, 0], ["Sn", "4b", 0.5, 0.5, 0.5]]}}, "measured": ["Measured at an unlisted temperature: a = 5.959 Å (Buschow et al., Journal of Magnetism and Magnetic Materials 38, 1, 1983; COD 1523356). The relaxed volume is 3.0% larger."], "notes_on_the_results": {"notes": ["Relaxed Fe₂VSn: space group Fm-3m, 4 atoms in the primitive cell, 13.62 Å³ per atom, 8.58 g/cm³", "Neighbours: Fe has 4 Sn at 2.61 Å, 4 V at 2.61 Å and 6 Fe at 3.01 Å. V has 8 Fe at 2.61 Å and 6 Sn at 3.01 Å. Sn has 8 Fe at 2.61 Å and 6 V at 3.01 Å.", "Formation energy: −0.030 eV per atom, from ferromagnetic bcc Fe (space group Im-3m), bcc V (space group Im-3m) and grey Sn (space group Fd-3m).", "Magnetism: antiferromagnetic, with no net moment. Spins are opposed in 1/3 of the Fe–Fe pairs at 3.01 Å and in 2/3 at 4.25 Å. The spins form alternating (100) layers, 3.0 Å apart. The moments within atomic spheres, whose radii are about 0.4 of each atom's shortest bond and so grow with it, are Fe ±1.46 μB.", "This is the lowest state found from 13 collinear starts. On the structure relaxed from parallel spins, rougher runs with fewer k-points give the states these energies in meV per Fe, by the share of pairs that are opposed: this order (1/3 of Fe–Fe at 2.99 Å), −64; 2/3 of Fe–Fe at 2.99 Å (1.0 μB on Fe), −2.3; Fe opposed to V (all of Fe–V at 2.59 Å and none of Fe–Fe at 2.99 Å) (0.7 μB on Fe and 0.3 μB on V), 0. With each relaxed and with the full k-points, this state lies 80 meV per Fe below the state that parallel spins led to. Some spins of a parallel start turned over by themselves, so there is no relaxed parallel state to compare with. The list leaves out further states, from +4.5 up.", "This order strains the crystal by up to 2.8%, which is averaged out in the structure above.", "Band gap (PBE): none, so it is a metal. The density of states at the Fermi level, averaged over about 0.1 eV, is 0.51 per eV per atom."]}, "run_times": {"this_calculation": ["PBE single point, 15 runs: from 4 s (4 atoms, 9×9×9 k-mesh, light settings) to 14 s (8 atoms, 432 k-points, spin-polarised, light settings) on 4 vCPUs, summing to 1.9 min.", "PBE relaxation, 7 runs (spin-polarised): from 5 s (4 atoms, 9×9×9 k-mesh, 4 steps) to 28 s (8 atoms, 392 k-points, 6 steps) on 4 vCPUs, summing to 1.7 min.", "PBE single point, 3 runs (4 atoms, spin-polarised, light settings): from 3 s (8×8×8 k-mesh) to 22 s (9×9×9 k-mesh) on 4 vCPUs, summing to 36 s.", "PBE single point with band energies (8 atoms, 768 k-points, bands at 207 k-points, spin-polarised): 10 s on 16 vCPUs (Intel Xeon).", "Together these used 20 vCPU-minutes."]}}